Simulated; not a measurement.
{"formula": "C21H15NO3", "space_group": "P-1", "property": "electric field gradients and quadrupole couplings", "method": {"name": "r²SCAN+rVV10", "program": "dft", "known_error": "In our tests on 74 crystals, 83 quadrupole couplings of various elements lay typically 10% from the measured ones, and within 25% four times in five, though small ones can be far off."}, "notes": ["The gradients are for atoms at rest. Vzz is the tensor's principal value of largest size. A coupling is the size of eQVzz/h, for the isotope's tabulated quadrupole moment Q (Stone, IAEA, INDC(NDS)-0833, 2021). A site's number counts its element's sites in the structure's order.", "Our tests had no ²H, and no ¹⁴N in a molecule. Where water or a CH₃, NH₃ or NH₄ group turns, a measured coupling is an average, and can be far smaller.", "The remaining notes are on the crystal's structure and ground state.", "In a crystal of molecules, the gap in r²SCAN+rVV10 was typically 35 to 45% narrower than by G₀W₀ in our tests."], "caution": "Some of these results are doubtful; see the notes after them.", "values": {"sites": {"C1": {"Vzz_1e21_V_per_m2": 2.73, "asymmetry": 0.32}, "C2": {"Vzz_1e21_V_per_m2": 2.6, "asymmetry": 0.2}, "C3": {"Vzz_1e21_V_per_m2": 2.45, "asymmetry": 0.59}, "C4": {"Vzz_1e21_V_per_m2": -3.15, "asymmetry": 0.9}, "C5": {"Vzz_1e21_V_per_m2": 2.9, "asymmetry": 0.36}, "C6": {"Vzz_1e21_V_per_m2": -0.5, "asymmetry": 0.47}, "C7": {"Vzz_1e21_V_per_m2": 2.8, "asymmetry": 0.54}, "C8": {"Vzz_1e21_V_per_m2": 2.67, "asymmetry": 0.11}, "C9": {"Vzz_1e21_V_per_m2": 2.8, "asymmetry": 0.23}, "C10": {"Vzz_1e21_V_per_m2": 2.89, "asymmetry": 0.6}, "C11": {"Vzz_1e21_V_per_m2": 3.38, "asymmetry": 0.18}, "C12": {"Vzz_1e21_V_per_m2": 2.72, "asymmetry": 0.25}, "C13": {"Vzz_1e21_V_per_m2": 3.11, "asymmetry": 0.17}, "C14": {"Vzz_1e21_V_per_m2": 2.01, "asymmetry": 0.29}, "C15": {"Vzz_1e21_V_per_m2": -3.43, "asymmetry": 0.56}, "C16": {"Vzz_1e21_V_per_m2": 3.86, "asymmetry": 0.06}, "C17": {"Vzz_1e21_V_per_m2": 2.8, "asymmetry": 0.19}, "C18": {"Vzz_1e21_V_per_m2": 3.02, "asymmetry": 0.11}, "C19": {"Vzz_1e21_V_per_m2": 4.89, "asymmetry": 0.04}, "C20": {"Vzz_1e21_V_per_m2": 2.95, "asymmetry": 0.54}, "C21": {"Vzz_1e21_V_per_m2": 1.98, "asymmetry": 0.39}, "H1": {"Vzz_1e21_V_per_m2": 2.88, "asymmetry": 0.06, "isotope": "2H", "quadrupole_coupling_size_MHz": 0.199, "highest_NQR_line_MHz": 0.152}, "H2": {"Vzz_1e21_V_per_m2": 2.87, "asymmetry": 0.07, "isotope": "2H", "quadrupole_coupling_size_MHz": 0.198, "highest_NQR_line_MHz": 0.152}, "H3": {"Vzz_1e21_V_per_m2": 2.93, "asymmetry": 0.08, "isotope": "2H", "quadrupole_coupling_size_MHz": 0.202, "highest_NQR_line_MHz": 0.156}, "H4": {"Vzz_1e21_V_per_m2": 2.91, "asymmetry": 0.07, "isotope": "2H", "quadrupole_coupling_size_MHz": 0.201, "highest_NQR_line_MHz": 0.154}, "H5": {"Vzz_1e21_V_per_m2": 2.67, "asymmetry": 0.15, "isotope": "2H", "quadrupole_coupling_size_MHz": 0.184, "highest_NQR_line_MHz": 0.145}, "H6": {"Vzz_1e21_V_per_m2": 2.72, "asymmetry": 0.07, "isotope": "2H", "quadrupole_coupling_size_MHz": 0.188, "highest_NQR_line_MHz": 0.144}, "H7": {"Vzz_1e21_V_per_m2": 2.91, "asymmetry": 0.05, "isotope": "2H", "quadrupole_coupling_size_MHz": 0.201, "highest_NQR_line_MHz": 0.154}, "H8": {"Vzz_1e21_V_per_m2": 2.85, "asymmetry": 0.08, "isotope": "2H", "quadrupole_coupling_size_MHz": 0.197, "highest_NQR_line_MHz": 0.151}, "H9": {"Vzz_1e21_V_per_m2": 2.87, "asymmetry": 0.04, "isotope": "2H", "quadrupole_coupling_size_MHz": 0.198, "highest_NQR_line_MHz": 0.15}, "H10": {"Vzz_1e21_V_per_m2": 2.76, "asymmetry": 0.1, "isotope": "2H", "quadrupole_coupling_size_MHz": 0.191, "highest_NQR_line_MHz": 0.148}, "H11": {"Vzz_1e21_V_per_m2": 2.94, "asymmetry": 0.07, "isotope": "2H", "quadrupole_coupling_size_MHz": 0.203, "highest_NQR_line_MHz": 0.156}, "H12": {"Vzz_1e21_V_per_m2": 2.74, "asymmetry": 0.1, "isotope": "2H", "quadrupole_coupling_size_MHz": 0.189, "highest_NQR_line_MHz": 0.147}, "H13": {"Vzz_1e21_V_per_m2": 2.84, "asymmetry": 0.06, "isotope": "2H", "quadrupole_coupling_size_MHz": 0.196, "highest_NQR_line_MHz": 0.15}, "H14": {"Vzz_1e21_V_per_m2": 2.85, "asymmetry": 0.08, "isotope": "2H", "quadrupole_coupling_size_MHz": 0.197, "highest_NQR_line_MHz": 0.151}, "H15": {"Vzz_1e21_V_per_m2": 2.85, "asymmetry": 0.06, "isotope": "2H", "quadrupole_coupling_size_MHz": 0.197, "highest_NQR_line_MHz": 0.15}, "O1": {"Vzz_1e21_V_per_m2": -13.0, "asymmetry": 0.35, "isotope": "17O", "quadrupole_coupling_size_MHz": 8.06, "highest_NQR_line_MHz": 2.36}, "O2": {"Vzz_1e21_V_per_m2": 16.0, "asymmetry": 0.31, "isotope": "17O", "quadrupole_coupling_size_MHz": 9.88, "highest_NQR_line_MHz": 2.91}, "O3": {"Vzz_1e21_V_per_m2": 13.4, "asymmetry": 0.37, "isotope": "17O", "quadrupole_coupling_size_MHz": 8.29, "highest_NQR_line_MHz": 2.42}, "N": {"Vzz_1e21_V_per_m2": -8.91, "asymmetry": 0.14, "Vzz_axis": "at 59° to its shortest bond (to C)", "isotope": "14N", "quadrupole_coupling_size_MHz": 4.4, "highest_NQR_line_MHz": 3.46}}}, "structure": {"cell": {"a": 6.225, "b": 11.279, "c": 11.314, "alpha": 75.84, "beta": 90.33, "gamma": 74.28}, "sites": [["C", "2i", 0.0005, 0.2763, 0.4748], ["C", "2i", -0.0049, 0.9305, 0.1662], ["C", "2i", 0.0388, 0.0002, 0.2451], ["C", "2i", 0.0431, 0.2652, 0.0935], ["C", "2i", 0.0453, 0.4784, 0.677], ["C", "2i", 0.1314, 0.757, 0.8255], ["C", "2i", 0.1329, 0.8801, 0.75], ["C", "2i", 0.1495, 0.4218, 0.3208], ["C", "2i", 0.1512, 0.8185, 0.1591], ["C", "2i", 0.1743, 0.2964, 0.3989], ["C", "2i", 0.1853, 0.6251, 0.5265], ["C", "2i", 0.2081, 0.5016, 0.6017], ["C", "2i", 0.2396, 0.9551, 0.3186], ["C", "2i", 0.3019, 0.8914, 0.6751], ["C", "2i", 0.3104, 0.6499, 0.825], ["C", "2i", 0.3215, 0.4394, 0.2461], ["C", "2i", 0.3529, 0.7753, 0.2305], ["C", "2i", 0.3965, 0.8438, 0.3103], ["C", "2i", 0.3801, 0.1866, 0.0117], ["C", "2i", 0.4849, 0.7849, 0.6724], ["C", "2i", 0.4929, 0.6629, 0.7512], ["H", "2i", 0.0171, 0.1815, 0.5321], ["H", "2i", 0.0602, 0.3841, 0.7353], ["H", "2i", 0.1604, 0.0347, 0.8911], ["H", "2i", 0.1161, 0.7649, 0.0976], ["H", "2i", 0.1884, 0.5392, 0.9389], ["H", "2i", 0.2755, 0.0092, 0.3796], ["H", "2i", 0.3169, 0.6423, 0.4682], ["H", "2i", 0.3038, 0.9834, 0.6177], ["H", "2i", 0.3092, 0.5319, 0.1852], ["H", "2i", 0.3043, 0.2113, 0.9187], ["H", "2i", 0.3553, 0.4253, 0.5983], ["H", "2i", 0.4461, 0.2633, 0.024], ["H", "2i", 0.4746, 0.6884, 0.2237], ["H", "2i", 0.5114, 0.0971, 0.03], ["H", "2i", 0.5526, 0.811, 0.3672], ["O", "2i", 0.0321, 0.3697, 0.0229], ["O", "2i", 0.2175, 0.1649, 0.0978], ["O", "2i", 0.3233, 0.5333, 0.8907], ["N", "2i", 0.3534, 0.197, 0.4012]], "relaxed_in": "r²SCAN+rVV10", "starting_structure": "a measured one from the Crystallography Open Database"}, "ground_state": {"method": "r²SCAN+rVV10", "program": "dft", "energy_above_hull_meV_per_atom": 198, "magnetic_order": "none"}, "notes_on_the_results": {"notes": ["By Löwdin's projections, N's p orbital along the axis of Vzz holds 1.61 electrons, and the two across it 1.15 each on average. These counts move charge from anions to cations, so they compare only between sites with like neighbours, and to about 0.03 electron. In our tests such counts followed large changes of a gradient, but not always those of about 10%.", "Where the asymmetry is near 1, Vzz's sign and axis say little.", "The remaining notes are on the crystal's structure and ground state.", "Its volume ends 7% smaller than in the measured structure from which it began. The calculation leaves out thermal and zero-point expansion."]}, "run_times": {"this_property": ["r²SCAN+rVV10 single point with electric field gradients (80 atoms, 72 k-points): 20 s on 16 vCPUs (AMD EPYC).", "r²SCAN+rVV10 single point (80 atoms, 72 k-points): 1.7 min on 16 vCPUs (Intel Xeon).", "Together these used 32 vCPU-minutes."]}}